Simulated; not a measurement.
{"material": "I4₁/amd Sn(100) on I4₁md NbAs(001)", "family": "joints between two conductors", "design": {"substrate": "NbAs", "film": "Sn", "fit": 1}, "method": "One abrupt interface between two stoichiometric slabs in vacuum, at 0 K, with the film strained to the substrate. Indices are on the axes of each space group's standard setting. Each crystal was relaxed beforehand in r²SCAN+rVV10 in VASP. The learned potential PET-MAD ranked its faces and endings, and with D3 chose the arrangement, and but for magnetic metals and some other magnets set the film's thinning and inner displacements and each slab's far face, which DFT holds as they are. On earlier builds of our DFT code (PAW, 480 eV, dipole correction), r²SCAN+rVV10 first relaxed up to 6 Å on each side of the interface, and the same atoms of each slab alone, for up to three pairs of endings. The reported pair is the one that then had the highest work of separation less the cost of its two cuts, which is the potential's less what the bare slabs gain in DFT. The (001) of NbAs is cut with its metal outermost. Wherever its bare slab's outer plane isn't yet wholly of As, the method starts that slab again with its outer bilayer slid and turned over, so that each Nb lies over an atom of As in the next bilayer, and each As over one of Nb. The film is then joined to the substrate again. PET-MAD, with D3, tries 48 placings of the two relaxed slabs as rigid bodies, and r²SCAN+rVV10 relaxes the best. That cell ends 0.40 J/m² above the first, so the first is reported. In the reported joined cell, NbAs's outer plane is still wholly of Nb. The other bare slab is the search's own, and may not be its lowest.", "check_against_measurements": {"summary": "The works were compared with published values for 30 pairs. The 6 pairs of solid elements, whose values rest on estimated surface energies, were 0.27 J/m² off (root mean square), but the 24 of a metal on a carbide, nitride or boride, mostly measured as liquid drops and then raised by 28% (the median by which the solid metals' calculated surface energies exceed their liquids' measured surface tensions), were 1.3 J/m² too high on average, and their differences hardly beat predicting none (1.15 against 1.26 J/m²). The work functions of 41 faces, nearly all of elements, were 0.31 eV off, and 0.11 eV too low on average. Works between other compounds, and the distance, are unchecked. About a fifth of the library was added after this comparison: most of its magnets, ordered alloys and semimetals, every crystal of over 24 atoms, and those with Pr, Nd or a noble gas.", "properties": {"work of separation": {"bar": "missed, with an error in a change of 1.18 J/m², against a bar of 0.45 and 1.44 for predicting no change", "least_change_taken_as_resolved": "1.45 J/m²"}, "contact potential": {"bar": "missed, with an error in a change of 0.41 eV, against a bar of 0.30 and 0.82 for predicting no change", "least_change_taken_as_resolved": "0.45 eV"}}}, "warnings": ["Nothing tests how far the two crystals would react in time, or whether this interface could be grown. Other faces, endings or oxygen contents can give very different values."], "caution": "Some of these results are doubtful; see the notes after them.", "substrate": {"formula": "NbAs", "space_group": "I4_1md", "lattice_lengths_A": [3.454, 3.454, 11.718], "face": "(001)", "cells_in_the_ending": 1, "outer_planes_before_relaxing": "Nb, As at 1.0 Å, Nb at 2.9 Å", "on_the_relaxed_bare_face": "each element's outermost atom lies at a depth of 0.0 Å for As and 1.0 Å for Nb", "bare_work_function_eV": 4.47}, "film": {"formula": "Sn", "space_group": "I4_1/amd", "lattice_lengths_A": [5.836, 5.836, 3.185], "face": "(100)", "cells_in_the_ending": 1, "outer_planes_before_relaxing": "Sn₂, Sn₂ at 2.9 Å", "note": "The lattice lengths are the unstrained crystal's, and the bare levels the strained film's.", "bare_work_function_eV": 4.09}, "fit": "7 cells of Sn(100) on 11 of NbAs(001), with [013] along [3-10], in 131.2 Å² and 144 atoms; the film is strained by +3.4% and −2.5% in the plane and −0.5% along its normal", "values": {"work_of_separation_J_per_m2": 1.16, "shortest_distance_across_A": 2.78, "contact_potential_eV": -0.38}, "standard_errors": {}, "definitions": {"work_of_separation_J_per_m2": "The energy to part the interface into two relaxed slabs, with the film still strained.", "shortest_distance_across_A": "The shortest distance between an atom of the substrate and one of the film.", "contact_potential_eV": "The film's work function less the substrate's, on the bare faces that join."}, "search": ["the learned potential PET-MAD, with D3's dispersion, relaxed 32 placings, and has a work of separation of 3.02 J/m² for this one, against its own bare slabs", "NbAs ends, before relaxing and in one cell of its face, in Nb, As at 1.0 Å, Nb at 2.9 Å", "Sn ends, before relaxing and in one cell of its face, in Sn₂, Sn₂ at 2.9 Å"], "other_endings": [], "bonding": "shortest distance across 2.78 Å (Sn–Nb, the film's atom first); contacts within 1.17 times their covalent radii and 0.7 Å of both atoms' shortest: Sn–Nb 25.9 per nm² at 2.78–3.38 Å, Sn–As 1.5 per nm² at 2.99 Å", "structure": {"cell_A": [[3.454, 10.361, 0.0], [-10.361, 6.907, 0.0], [0.0, 0.0, 34.56]], "symbols": "As Nb As Nb As Nb As Nb As Nb As Nb As Nb As Nb As Nb As Nb As Nb As Nb As Nb As Nb As Nb As Nb As Nb As Nb As Nb As Nb As Nb As Nb As Nb As Nb As Nb As Nb As Nb As Nb As Nb As Nb As Nb As Nb As Nb As Nb As Nb As Nb As Nb As Nb As Nb As Nb As Nb As Nb As Nb As Nb Sn Sn Sn Sn Sn Sn Sn Sn Sn Sn Sn Sn Sn Sn Sn Sn Sn Sn Sn Sn Sn Sn Sn Sn Sn Sn Sn Sn Sn Sn Sn Sn Sn Sn Sn Sn Sn Sn Sn Sn Sn Sn Sn Sn Sn Sn Sn Sn Sn Sn Sn Sn Sn Sn Sn Sn", "substrate_atoms": 88, "positions_from_the_learned_potential_A": [[-5.18, 8.63, 6.97], [-6.91, 6.9, 7.89], [-6.91, 8.63, 9.89], [-5.18, 6.9, 10.86], [-6.9, 6.91, 12.82], [-5.17, 8.62, 13.78], [-5.17, 10.39, 15.67], [-3.45, 8.65, 16.68], [-5.18, 12.08, 6.97], [-6.91, 10.35, 7.89], [-6.91, 12.08, 9.89], [-5.18, 10.36, 10.86], [-6.9, 10.34, 12.81], [-5.18, 12.08, 13.73], [-5.18, 13.83, 15.62], [-3.53, 12.12, 16.68], [-5.18, 15.53, 6.97], [-6.91, 13.81, 7.89], [-6.91, 15.53, 9.89], [-5.18, 13.81, 10.86], [-6.91, 13.81, 12.8], [-5.19, 15.56, 13.74], [-8.62, 6.93, 15.72], [-7.0, 5.19, 16.69], [-1.73, 5.17, 6.97], [-3.45, 3.45, 7.89], [-3.45, 5.17, 9.89], [-1.73, 3.45, 10.86], [-3.46, 3.47, 12.84], [-1.72, 5.17, 13.81], [-1.71, 6.87, 15.8], [0.1, 5.18, 16.7], [-1.73, 8.63, 6.97], [-3.45, 6.9, 7.89], [-3.45, 8.63, 9.89], [-1.73, 6.9, 10.86], [-3.45, 6.89, 12.84], [-1.72, 8.62, 13.8], [-1.73, 10.36, 15.76], [0.07, 8.61, 16.68], [-1.73, 12.08, 6.97], [-3.45, 10.35, 7.89], [-3.45, 12.08, 9.89], [-1.73, 10.36, 10.86], [-3.44, 10.35, 12.82], [-1.73, 12.1, 13.8], [-5.2, 3.49, 15.79], [-0.01, 12.08, 16.68], [-5.18, 5.17, 6.97], [-3.45, 13.81, 7.89], [-6.91, 5.17, 9.89], [-1.73, 13.81, 10.86], [-3.44, 13.83, 12.81], [-5.19, 5.18, 13.81], [-5.18, 6.89, 15.79], [-3.45, 5.18, 16.85], [-8.64, 8.63, 6.97], [-6.91, 17.26, 7.89], [0.0, 1.72, 9.89], [-8.63, 6.9, 10.86], [-0.01, 0.02, 12.81], [-8.63, 8.63, 13.76], [-8.65, 10.33, 15.72], [-6.87, 8.72, 16.66], [1.72, 5.17, 6.97], [0.0, 3.45, 7.89], [0.0, 5.17, 9.89], [-8.63, 10.36, 10.86], [-0.01, 3.45, 12.82], [-8.63, 12.06, 13.75], [1.73, 6.89, 15.62], [-6.9, 12.15, 16.64], [1.72, 8.63, 6.97], [0.0, 6.9, 7.89], [0.0, 8.63, 9.89], [1.73, 6.9, 10.86], [-0.01, 6.89, 12.82], [1.72, 8.64, 13.73], [1.72, 10.34, 15.67], [-6.92, 15.49, 16.64], [-1.73, 1.72, 6.97], [0.0, 10.35, 7.89], [0.0, 12.08, 9.89], [1.73, 10.36, 10.86], [-0.02, 10.37, 12.82], [-1.74, 1.74, 13.78], [-1.72, 3.46, 15.79], [-0.03, 1.64, 16.67], [-2.7, 11.5, 27.59], [1.69, 11.22, 27.59], [0.59, 10.35, 24.85], [-1.63, 12.35, 24.85], [-2.52, 11.7, 21.94], [1.42, 10.97, 21.76], [1.12, 10.46, 18.75], [-1.93, 11.88, 19.06], [-6.65, 15.94, 27.59], [-5.71, 5.3, 27.59], [-3.35, 14.79, 24.85], [-9.03, 6.43, 24.85], [-6.51, 16.11, 21.89], [-5.94, 5.04, 21.98], [-5.7, 4.55, 19.08], [-9.75, 6.61, 19.01], [-5.17, 9.53, 27.59], [-0.78, 9.24, 27.59], [-1.87, 8.38, 24.85], [-4.1, 10.38, 24.85], [-4.91, 9.76, 21.73], [-0.97, 9.02, 21.93], [-1.55, 8.84, 19.05], [-4.62, 10.26, 18.73], [1.25, 7.06, 27.59], [-4.73, 13.68, 27.59], [-5.82, 12.82, 24.85], [2.32, 7.91, 24.85], [1.5, 7.19, 21.53], [-4.98, 13.54, 21.52], [-5.24, 13.79, 18.58], [1.75, 6.96, 18.58], [-3.69, 3.12, 27.59], [0.7, 2.83, 27.59], [-0.39, 1.96, 24.85], [-2.62, 3.97, 24.85], [-3.45, 3.29, 21.99], [0.47, 2.63, 21.96], [0.02, 3.0, 19.1], [-2.97, 3.28, 19.08], [-7.63, 7.56, 27.59], [-3.25, 7.27, 27.59], [-4.34, 6.4, 24.85], [-6.56, 8.41, 24.85], [-7.38, 7.73, 21.95], [-3.49, 7.09, 21.99], [-3.97, 7.07, 19.07], [-6.98, 7.34, 19.08], [-1.22, 5.09, 27.59], [-7.19, 11.71, 27.59], [-8.29, 10.84, 24.85], [-0.15, 5.94, 24.85], [-1.0, 5.32, 21.99], [-7.35, 11.52, 21.87], [-7.57, 10.66, 18.98], [-1.24, 5.79, 19.08]], "relaxed_positions_A": [[-5.18, 8.63, 6.97], [-6.91, 6.9, 7.89], [-6.91, 8.63, 9.89], [-5.18, 6.9, 10.86], [-6.9, 6.9, 12.83], [-5.17, 8.6, 13.8], [-5.17, 10.38, 15.69], [-3.45, 8.66, 16.7], [-5.18, 12.08, 6.97], [-6.91, 10.35, 7.89], [-6.91, 12.08, 9.89], [-5.18, 10.36, 10.86], [-6.9, 10.33, 12.81], [-5.17, 12.08, 13.73], [-5.17, 13.82, 15.65], [-3.52, 12.09, 16.69], [-5.18, 15.53, 6.97], [-6.91, 13.81, 7.89], [-6.91, 15.53, 9.89], [-5.18, 13.81, 10.86], [-6.91, 13.81, 12.8], [-5.19, 15.56, 13.76], [-8.62, 6.92, 15.76], [-6.99, 5.18, 16.73], [-1.73, 5.17, 6.97], [-3.45, 3.45, 7.89], [-3.45, 5.17, 9.89], [-1.73, 3.45, 10.86], [-3.46, 3.47, 12.85], [-1.72, 5.17, 13.85], [-1.71, 6.87, 15.84], [0.09, 5.17, 16.74], [-1.73, 8.63, 6.97], [-3.45, 6.9, 7.89], [-3.45, 8.63, 9.89], [-1.73, 6.9, 10.86], [-3.44, 6.88, 12.85], [-1.72, 8.61, 13.83], [-1.73, 10.36, 15.78], [0.06, 8.62, 16.69], [-1.73, 12.08, 6.97], [-3.45, 10.35, 7.89], [-3.45, 12.08, 9.89], [-1.73, 10.36, 10.86], [-3.44, 10.34, 12.83], [-1.73, 12.1, 13.83], [-5.2, 3.48, 15.84], [-0.01, 12.06, 16.7], [-5.18, 5.17, 6.97], [-3.45, 13.81, 7.89], [-6.91, 5.17, 9.89], [-1.73, 13.81, 10.86], [-3.44, 13.83, 12.82], [-5.19, 5.18, 13.85], [-5.19, 6.9, 15.83], [-3.46, 5.18, 16.88], [-8.64, 8.63, 6.97], [-6.91, 17.26, 7.89], [0.0, 1.72, 9.89], [-8.63, 6.9, 10.86], [-0.01, 0.02, 12.81], [-8.63, 8.63, 13.79], [-8.65, 10.34, 15.76], [-6.88, 8.72, 16.67], [1.72, 5.17, 6.97], [0.0, 3.45, 7.89], [0.0, 5.17, 9.89], [-8.63, 10.36, 10.86], [-0.01, 3.45, 12.83], [-8.62, 12.06, 13.76], [1.72, 6.89, 15.65], [-6.89, 12.14, 16.65], [1.72, 8.63, 6.97], [0.0, 6.9, 7.89], [0.0, 8.63, 9.89], [1.73, 6.9, 10.86], [-0.01, 6.89, 12.82], [1.72, 8.64, 13.74], [1.72, 10.34, 15.69], [-6.93, 15.48, 16.65], [-1.73, 1.72, 6.97], [0.0, 10.35, 7.89], [0.0, 12.08, 9.89], [1.73, 10.36, 10.86], [-0.01, 10.37, 12.83], [-1.74, 1.75, 13.81], [-1.72, 3.45, 15.84], [-0.03, 1.63, 16.67], [-2.69, 11.5, 27.6], [1.7, 11.21, 27.6], [0.6, 10.34, 24.86], [-1.62, 12.35, 24.86], [-2.54, 11.67, 21.97], [1.46, 11.0, 21.84], [1.22, 10.53, 18.78], [-2.0, 11.85, 19.09], [-6.64, 15.94, 27.6], [-5.7, 5.29, 27.6], [-3.35, 14.78, 24.86], [-9.02, 6.43, 24.86], [-6.53, 16.07, 21.93], [-5.9, 5.08, 22.03], [-5.67, 4.68, 19.13], [-9.69, 6.46, 19.06], [-5.16, 9.53, 27.6], [-0.77, 9.24, 27.6], [-1.87, 8.37, 24.86], [-4.09, 10.38, 24.86], [-4.94, 9.74, 21.83], [-0.95, 9.06, 21.97], [-1.47, 8.86, 19.09], [-4.71, 10.19, 18.77], [1.25, 7.06, 27.6], [-4.72, 13.68, 27.6], [-5.81, 12.81, 24.86], [2.33, 7.91, 24.86], [1.46, 7.18, 21.64], [-4.95, 13.56, 21.63], [-5.19, 13.7, 18.63], [1.72, 7.03, 18.64], [-3.68, 3.11, 27.6], [0.71, 2.82, 27.6], [-0.39, 1.96, 24.86], [-2.61, 3.96, 24.86], [-3.46, 3.24, 22.02], [0.48, 2.65, 22.0], [0.09, 2.9, 19.14], [-3.04, 3.26, 19.11], [-7.63, 7.55, 27.6], [-3.24, 7.26, 27.6], [-4.33, 6.4, 24.86], [-6.55, 8.4, 24.86], [-7.41, 7.72, 22.0], [-3.48, 7.13, 22.02], [-3.89, 7.1, 19.11], [-7.02, 7.46, 19.14], [-1.21, 5.08, 27.6], [-7.18, 11.7, 27.6], [-8.28, 10.84, 24.86], [-0.14, 5.93, 24.86], [-1.04, 5.29, 22.03], [-7.31, 11.58, 21.93], [-7.61, 10.82, 19.06], [-1.26, 5.68, 19.13]], "largest_force_eV_per_A": 0.046}, "notes_on_the_results": {"warnings": ["Alone, the slab of NbAs has rearranged, moving an atom of Nb by 2.1 Å. Its bare levels are that slab's, and the work is measured against it.", "In the joined cell, through much of the slab of Sn, some distances between neighbours have changed by about 0.3 Å beyond any strain, so it may no longer have the structure that is named.", "The new slab is one more start, and not a search of the face's reconstructions, and the second joined cell is one more placing. A lower joined cell would have a higher work, and could have another line-up and dipole. The comparison with measurements had each search's own bare slabs and joined cell, so it doesn't test a work that is found this way."]}, "run_times": ["structure search with the learned potential PET-MAD and D3 (144 atoms): 277 s on 16 vCPUs (AMD EPYC).", "r²SCAN+rVV10 relaxation of a slab in our DFT code, 3 runs (56 to 144 atoms): 34 to 406 s each on 16 vCPUs (AMD EPYC).", "r²SCAN+rVV10 single point of a slab in our DFT code (144 atoms): 247 s on 60 vCPUs (Intel Xeon).", "r²SCAN+rVV10 single point of a slab in our DFT code, 2 runs (56 to 88 atoms): 64 to 157 s each on 16 vCPUs (AMD EPYC, Intel Xeon).", "r²SCAN+rVV10 single point of a slab in our DFT code, 2 runs (144 atoms): 143 to 147 s each on 32 vCPUs (AMD EPYC).", "r²SCAN+rVV10 single point of a slab in our DFT code, 3 runs (56 to 88 atoms): 114 to 188 s each on 16 vCPUs (AMD EPYC, Intel Xeon).", "r²SCAN+rVV10 relaxation of a slab in our DFT code (88 atoms): 150 s on 8 vCPUs (AMD EPYC).", "search of a film's placings with the learned potential PET-MAD and D3 (144 atoms): 51 s on 16 vCPUs (AMD EPYC).", "r²SCAN+rVV10 relaxation of a slab in our DFT code (144 atoms): 514 s on 16 vCPUs (Intel Xeon)."]}